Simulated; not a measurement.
{"material": "amorphous Al₁O₀.₆N₀.₆ on monolayer MoS₂", "family": "amorphous insulators on monolayer channels", "design": {"channel": "MoS2", "host": "Al", "guest": "Al", "share": 0.1, "nitrogen": 0.5}, "what": "one periodic stack of amorphous Al₁O₀.₆N₀.₆ and monolayer MoS₂, with two interfaces", "formula": "Al69Mo12H8N43O43S24", "method": "A stack is periodic, with one perfect trigonal prismatic sheet of 12 formula units between the two faces of a film of the insulator. The film was melted and quenched alone by the learned potential PET-MAD, with every mass set to 25 u, and four hydrogens on each face, which extra anions balance (two H₂O in an oxide). Restraints kept it within 21 Å, the anions apart, and each hydrogen on an anion near its face. That potential, with D3's dispersion, laid the sheet on the film and set the stack's height. Then r²SCAN+rVV10 relaxed its atoms for up to about eight steps at Γ, and r²SCAN at one other k-point lined up the sheet and the film's middle by the potentials at their atoms. The insulator's edges are medians over 6 cells of the glass alone, which PET-MAD quenched and r²SCAN relaxed. They are from PBE0 with 1/ε∞ of exact exchange, in one snapshot of PET-MAD's zero-point and 300 K vibrations. The sheet is cut from the 2H crystal, as r²SCAN+rVV10 relaxes that. Its edges are the free sheet's in HSE06, each moved as spin–orbit coupling moves r²SCAN's. The code is our DFT code, but for the crystal, the spin–orbit shifts and the glass's ε∞, which are VASP's.", "check_against_measurements": {"summary": "This method failed its check, against 20 barriers for holes by photoemission on MoS₂ and WS₂ of one or more layers. A change of insulator was 1.31 eV off (root mean square), where 0.5 was allowed and predicting no change gives 1.28. The values were 1.0 eV off, and the worst, one each of TiO₂ and ZnO, 2.5 eV. Three changes of channel on silica were 0.95 eV off, against 0.57. Six conduction edges by internal photoemission were from 0.4 eV too low to 1.4 eV too high. These figures are from before hydrogen was tethered to the anions in the melt. The channel's gap, which the barrier for electrons subtracts, is unchecked, as are the density, the permittivity and the bonds.", "properties": {}}, "caveats": ["The barriers rest on the dipoles of the film's faces, which the potential and the assumed amount of hydrogen set, and the standard errors leave that out. The potential feels no long-range field, and nothing keeps a film unpolarised. So a stack's barriers are for the film's middle, between faces whose own can differ by 2 eV. An insulator that is grown on a sheet may meet it quite differently, and its screening of the sheet's gap isn't included.", "A stack has a gap if r²SCAN gives it over 0.3 eV at its one k-point. The others are averaged in, and the mean is unsound if they are the majority.", "By our own rule, a cell is partly crystallised if its cations' strongest Bragg peak is over half a perfect crystal's. Glassy ones have 0.15 to 0.4 of it, and some lie between.", "The hybrid's gaps of these glasses can miss those of real films by about 2 eV either way. Silica's is 9.9 eV against a measured 8.9 (Afanas'ev and Stesmans, 2000).", "The quick quench leaves defects in some films, such as molecules of water, or silicon with under four anions."], "against_photoemission": "This very pair wasn't compared. In the check's Al₂O₃ on monolayer MoS₂, the insulator's conduction edge over the channel's valence edge is 0.31 eV above one group's measured value, and the barrier for holes is 0.61 eV below one group's measured value. In the check's Al₂O₃ on multilayer MoS₂, the barrier for holes is within 0.1 eV of the median of 2 series of measurements (whose values span 0.0 eV). Nitrogen moves the valence edge, and this design may miss by another amount.", "this_stack": {"electron_barrier_ev": 1.706, "hole_barrier_ev": 0.904, "r2scan_gap_at_one_k_point_ev": 1.376}, "mean_of_all_stacks": {"electron_barrier_ev": 1.846, "hole_barrier_ev": 0.762, "percent_with_a_gap": 87.5}, "partly_crystallised": false, "strongest_bragg_peak_of_the_cations": 0.261, "closest_pair_across_without_hydrogen": {"atoms": "S–O", "angstrom": 2.8}, "hydrogens_on_no_anion": 0, "oxygens_with_two_or_more_hydrogens": 0, "quench_ps": 14.4, "structure_from_learned_potential": {"lattice_angstrom": [[11.0, 0.0, 0.0], [-5.5, 9.526, 0.0], [0.0, 0.0, 25.885]], "sites_fractional": [["Mo", 0.1484, 0.6361, 0.0602], ["S", 0.8165, 0.3054, 0.9963], ["S", 0.8164, 0.305, 0.1161], ["Mo", 0.3149, 0.9685, 0.0601], ["S", 0.9854, 0.6399, 0.9987], ["S", 0.9805, 0.6371, 0.1188], ["Mo", 0.1498, 0.1371, 0.0578], ["S", 0.8166, 0.8041, 0.9985], ["S", 0.816, 0.8047, 0.1185], ["Mo", 0.3167, 0.4713, 0.0583], ["S", 0.9832, 0.137, 0.9974], ["S", 0.9841, 0.1408, 0.1172], ["Mo", 0.4816, 0.8025, 0.0595], ["S", 0.152, 0.4741, 0.9983], ["S", 0.1489, 0.4686, 0.1186], ["Mo", 0.4838, 0.3046, 0.0584], ["S", 0.1509, 0.9698, 0.9987], ["S", 0.1488, 0.972, 0.1191], ["Mo", 0.6495, 0.6376, 0.0585], ["S", 0.3172, 0.3042, 0.9981], ["S", 0.3166, 0.3041, 0.1174], ["Mo", 0.8167, 0.9709, 0.0582], ["S", 0.4833, 0.6385, 0.9987], ["S", 0.4829, 0.6362, 0.1188], ["Mo", 0.6496, 0.1369, 0.0576], ["S", 0.3127, 0.8003, 0.0011], ["S", 0.3159, 0.8029, 0.1206], ["Mo", 0.8166, 0.4726, 0.0573], ["S", 0.4801, 0.1342, 0.0003], ["S", 0.4848, 0.1386, 0.119], ["Mo", 0.9831, 0.8046, 0.0588], ["S", 0.6488, 0.472, 0.9978], ["S", 0.6504, 0.4713, 0.1183], ["Mo", 0.9842, 0.3056, 0.0567], ["S", 0.6479, 0.9683, 0.9988], ["S", 0.6507, 0.9725, 0.1185], ["N", 0.2565, 0.7132, 0.6976], ["Al", 0.4808, 0.7341, 0.4159], ["N", 0.6353, 0.9215, 0.3935], ["N", 0.0248, 0.3349, 0.8557], ["O", 0.4166, 0.5727, 0.2891], ["N", 0.3047, 0.2927, 0.2467], ["Al", 0.1355, 0.7901, 0.3021], ["N", 0.088, 0.0131, 0.7373], ["O", 0.5107, 0.2299, 0.8971], ["O", 0.508, 0.2608, 0.6174], ["Al", 0.9989, 0.8179, 0.4], ["Al", 0.2388, 0.1966, 0.7571], ["Al", 0.6548, 0.8245, 0.5107], ["Al", 0.0535, 0.8436, 0.769], ["Al", 0.3861, 0.4772, 0.6998], ["Al", 0.5335, 0.5957, 0.8295], ["Al", 0.3172, 0.7511, 0.7682], ["O", 0.9835, 0.4468, 0.7423], ["Al", 0.2349, 0.5853, 0.6427], ["N", 0.3878, 0.2178, 0.7987], ["Al", 0.7874, 0.3392, 0.7346], ["Al", 0.266, 0.2309, 0.4793], ["O", 0.8419, 0.422, 0.3133], ["O", 0.8124, 0.9963, 0.4925], ["N", 0.9271, 0.1915, 0.3991], ["O", 0.26, 0.9128, 0.2609], ["N", 0.7474, 0.2907, 0.6653], ["Al", 0.898, 0.0144, 0.7249], ["N", 0.5485, 0.1993, 0.2665], ["Al", 0.854, 0.3109, 0.8742], ["N", 0.1639, 0.9059, 0.3655], ["Al", 0.5267, 0.0862, 0.8807], ["O", 0.0243, 0.9699, 0.535], ["Al", 0.7567, 0.3424, 0.5164], ["N", 0.3633, 0.2816, 0.3429], ["Al", 0.0819, 0.3413, 0.7252], ["N", 0.9938, 0.2441, 0.5819], ["N", 0.2278, 0.5945, 0.809], ["Al", 0.2678, 0.7286, 0.5274], ["Al", 0.6561, 0.9336, 0.3142], ["O", 0.6879, 0.1578, 0.7496], ["Al", 0.548, 0.545, 0.4956], ["Al", 0.4122, 0.4251, 0.3922], ["O", 0.7162, 0.4524, 0.7504], ["N", 0.0898, 0.5661, 0.5225], ["N", 0.7647, 0.1191, 0.3048], ["Al", 0.1062, 0.2291, 0.6367], ["O", 0.6841, 0.2444, 0.4079], ["N", 0.2436, 0.4353, 0.382], ["N", 0.9945, 0.7414, 0.7041], ["O", 0.8763, 0.2902, 0.4935], ["N", 0.5717, 0.2198, 0.5168], ["Al", 0.3158, 0.8997, 0.3959], ["Al", 0.588, 0.61, 0.6085], ["N", 0.9919, 0.0165, 0.8622], ["O", 0.9772, 0.003, 0.2253], ["Al", 0.7348, 0.6981, 0.4155], ["Al", 0.7881, 0.5514, 0.8142], ["O", 0.2866, 0.9014, 0.5323], ["N", 0.5585, 0.6213, 0.3852], ["N", 0.2135, 0.4192, 0.6704], ["O", 0.6088, 0.478, 0.8326], ["Al", 0.3791, 0.0496, 0.7761], ["N", 0.4538, 0.3652, 0.4556], ["Al", 0.4359, 0.0077, 0.2766], ["N", 0.7132, 0.1284, 0.8707], ["O", 0.8457, 0.6493, 0.38], ["O", 0.017, 0.7582, 0.4623], ["N", 0.0348, 0.514, 0.6357], ["N", 0.1243, 0.2749, 0.4913], ["O", 0.7247, 0.8144, 0.2979], ["Al", 0.1126, 0.277, 0.4188], ["Al", 0.0485, 0.3712, 0.5244], ["O", 0.4896, 0.0184, 0.8158], ["Al", 0.0602, 0.6182, 0.6952], ["O", 0.2097, 0.8956, 0.6278], ["O", 0.6613, 0.758, 0.8492], ["Al", 0.6544, 0.0209, 0.7963], ["N", 0.1295, 0.6211, 0.3152], ["O", 0.6397, 0.5071, 0.2963], ["N", 0.7694, 0.8291, 0.7039], ["Al", 0.991, 0.583, 0.4646], ["Al", 0.4635, 0.021, 0.5075], ["Al", 0.5367, 0.2432, 0.4464], ["O", 0.3345, 0.6956, 0.5872], ["Al", 0.0139, 0.4532, 0.2837], ["O", 0.8839, 0.3645, 0.2307], ["O", 0.1731, 0.1457, 0.4209], ["O", 0.8905, 0.7425, 0.8062], ["O", 0.4919, 0.678, 0.4815], ["Al", 0.5812, 0.0607, 0.3907], ["O", 0.5159, 0.8396, 0.7601], ["O", 0.9651, 0.7234, 0.5691], ["N", 0.8731, 0.467, 0.8422], ["N", 0.8286, 0.0209, 0.7899], ["Al", 0.9181, 0.7834, 0.5148], ["O", 0.4933, 0.6335, 0.6616], ["Al", 0.1118, 0.9417, 0.6735], ["Al", 0.8188, 0.0047, 0.4218], ["Al", 0.1115, 0.1738, 0.2563], ["Al", 0.5833, 0.7435, 0.7229], ["N", 0.4396, 0.0448, 0.4386], ["Al", 0.7323, 0.2558, 0.2773], ["N", 0.9581, 0.1872, 0.6861], ["O", 0.4261, 0.9365, 0.9165], ["Al", 0.0382, 0.4944, 0.8164], ["Al", 0.2186, 0.4282, 0.8323], ["Al", 0.5185, 0.8429, 0.5934], ["N", 0.3901, 0.3165, 0.7069], ["Al", 0.8142, 0.6971, 0.6908], ["Al", 0.1864, 0.5761, 0.3782], ["N", 0.1488, 0.2874, 0.7806], ["O", 0.8778, 0.8825, 0.4061], ["O", 0.4454, 0.9836, 0.3444], ["Al", 0.9771, 0.1086, 0.5277], ["Al", 0.9118, 0.2982, 0.6374], ["Al", 0.9822, 0.5774, 0.5789], ["O", 0.636, 0.7781, 0.5788], ["Al", 0.2751, 0.406, 0.3057], ["O", 0.7045, 0.5621, 0.6467], ["O", 0.804, 0.4313, 0.5752], ["N", 0.0375, 0.0637, 0.3174], ["O", 0.5154, 0.8876, 0.2674], ["Al", 0.5239, 0.3951, 0.76], ["O", 0.534, 0.9092, 0.5275], ["O", 0.9464, 0.7458, 0.2877], ["Al", 0.3678, 0.1828, 0.6625], ["N", 0.1807, 0.1067, 0.631], ["Al", 0.1872, 0.9907, 0.5696], ["N", 0.08, 0.322, 0.2856], ["N", 0.3768, 0.446, 0.8676], ["Al", 0.9144, 0.8923, 0.2846], ["N", 0.5299, 0.9516, 0.645], ["N", 0.5167, 0.4738, 0.5603], ["Al", 0.8342, 0.8759, 0.8317], ["Al", 0.9917, 0.1607, 0.8271], ["Al", 0.6877, 0.3933, 0.6283], ["Al", 0.2003, 0.0991, 0.3571], ["O", 0.3008, 0.1555, 0.5337], ["Al", 0.9433, 0.1752, 0.3272], ["O", 0.2273, 0.8666, 0.7818], ["N", 0.4065, 0.0624, 0.704], ["Al", 0.4685, 0.3058, 0.2832], ["Al", 0.3481, 0.8932, 0.6657], ["Al", 0.8186, 0.5699, 0.3172], ["Al", 0.8665, 0.316, 0.4232], ["Al", 0.4522, 0.3169, 0.8598], ["N", 0.3096, 0.7342, 0.417], ["Al", 0.4734, 0.292, 0.5529], ["O", 0.8088, 0.4725, 0.4695], ["O", 0.019, 0.488, 0.4147], ["N", 0.5008, 0.5648, 0.7588], ["Al", 0.5825, 0.6302, 0.3124], ["N", 0.735, 0.707, 0.4878], ["Al", 0.5978, 0.1075, 0.6851], ["H", 0.4454, 0.789, 0.2635], ["H", 0.3236, 0.3427, 0.2119], ["H", 0.9058, 0.3215, 0.2026], ["H", 0.9526, 0.9753, 0.1897], ["H", 0.0498, 0.0144, 0.8921], ["H", 0.7395, 0.0699, 0.8939], ["H", 0.375, 0.4728, 0.9052], ["H", 0.3911, 0.8478, 0.8995]]}, "structure_after_r2scan": {"lattice_angstrom": [[11.0, 0.0, 0.0], [-5.5, 9.526, 0.0], [0.0, 0.0, 25.885]], "sites_fractional": [["Mo", 0.0592, 0.5842, 0.0616], ["S", 0.7254, 0.2508, 0.0012], ["S", 0.725, 0.2499, 0.1217], ["Mo", 0.2265, 0.9169, 0.0618], ["S", 0.892, 0.5832, 0.0011], ["S", 0.8923, 0.5838, 0.122], ["Mo", 0.0592, 0.083, 0.0611], ["S", 0.7247, 0.7497, 0.0016], ["S", 0.7264, 0.7498, 0.1227], ["Mo", 0.2259, 0.4165, 0.0613], ["S", 0.8912, 0.0824, 0.0013], ["S", 0.8927, 0.084, 0.1216], ["Mo", 0.392, 0.7501, 0.062], ["S", 0.0591, 0.4173, 0.001], ["S", 0.0605, 0.4174, 0.121], ["Mo", 0.3928, 0.2502, 0.0626], ["S", 0.0595, 0.9162, 0.0009], ["S", 0.0589, 0.9156, 0.1212], ["Mo", 0.5591, 0.5834, 0.0624], ["S", 0.2271, 0.2498, 0.0011], ["S", 0.2242, 0.2494, 0.1221], ["Mo", 0.7252, 0.916, 0.0624], ["S", 0.3932, 0.584, 0.0016], ["S", 0.3916, 0.5828, 0.1223], ["Mo", 0.5583, 0.083, 0.0619], ["S", 0.2261, 0.7504, 0.0013], ["S", 0.2253, 0.7501, 0.1224], ["Mo", 0.7253, 0.4171, 0.0618], ["S", 0.3916, 0.0846, 0.0025], ["S", 0.3922, 0.0829, 0.1231], ["Mo", 0.8919, 0.7496, 0.0614], ["S", 0.5584, 0.4172, 0.0018], ["S", 0.5597, 0.417, 0.1229], ["Mo", 0.8922, 0.2504, 0.0614], ["S", 0.56, 0.9162, 0.0022], ["S", 0.5582, 0.9166, 0.1226], ["N", 0.2747, 0.7223, 0.6977], ["Al", 0.5048, 0.7461, 0.4132], ["N", 0.6601, 0.9354, 0.3906], ["N", 0.0373, 0.3408, 0.8542], ["O", 0.4479, 0.6079, 0.2871], ["N", 0.3434, 0.3217, 0.2598], ["Al", 0.1601, 0.8026, 0.2999], ["N", 0.1038, 0.0221, 0.7364], ["O", 0.5211, 0.2332, 0.8988], ["O", 0.5255, 0.2699, 0.615], ["Al", 0.0236, 0.832, 0.3992], ["Al", 0.256, 0.206, 0.7557], ["Al", 0.6752, 0.8396, 0.5097], ["Al", 0.07, 0.8534, 0.7683], ["Al", 0.4043, 0.4867, 0.6987], ["Al", 0.5484, 0.6016, 0.8293], ["Al", 0.3335, 0.7592, 0.7683], ["O", 0.0018, 0.4561, 0.7417], ["Al", 0.2531, 0.5952, 0.6427], ["N", 0.4043, 0.2266, 0.7983], ["Al", 0.8052, 0.3514, 0.7347], ["Al", 0.2856, 0.25, 0.4802], ["O", 0.8634, 0.4366, 0.309], ["O", 0.8319, 0.011, 0.4905], ["N", 0.9497, 0.2048, 0.3966], ["O", 0.285, 0.9258, 0.2589], ["N", 0.7651, 0.3023, 0.6653], ["Al", 0.9143, 0.0228, 0.7241], ["N", 0.5734, 0.2117, 0.2636], ["Al", 0.8637, 0.3122, 0.869], ["N", 0.1878, 0.9144, 0.3639], ["Al", 0.5326, 0.0864, 0.8817], ["O", 0.0427, 0.9831, 0.5343], ["Al", 0.7707, 0.3576, 0.5117], ["N", 0.4255, 0.2723, 0.3577], ["Al", 0.0989, 0.3493, 0.7241], ["N", 0.0119, 0.2562, 0.5805], ["N", 0.243, 0.6029, 0.8096], ["Al", 0.282, 0.7449, 0.5318], ["Al", 0.6822, 0.9503, 0.3122], ["O", 0.7057, 0.17, 0.7506], ["Al", 0.5669, 0.5609, 0.4959], ["Al", 0.4397, 0.4337, 0.3909], ["O", 0.7329, 0.4657, 0.7488], ["N", 0.1095, 0.5807, 0.522], ["N", 0.7951, 0.1343, 0.3], ["Al", 0.1238, 0.2392, 0.6354], ["O", 0.7049, 0.2565, 0.405], ["N", 0.2675, 0.441, 0.3757], ["N", 0.0122, 0.7516, 0.7035], ["O", 0.8943, 0.3064, 0.4911], ["N", 0.5859, 0.2358, 0.5105], ["Al", 0.3399, 0.9071, 0.3925], ["Al", 0.6091, 0.6246, 0.6083], ["N", 0.0062, 0.0239, 0.8626], ["O", 0.0145, 0.0307, 0.2274], ["Al", 0.7583, 0.7089, 0.4152], ["Al", 0.8022, 0.5601, 0.8127], ["O", 0.3067, 0.919, 0.5325], ["N", 0.5826, 0.6328, 0.3837], ["N", 0.2313, 0.4287, 0.6697], ["O", 0.6228, 0.4827, 0.8319], ["Al", 0.3953, 0.0587, 0.7756], ["N", 0.4698, 0.385, 0.4576], ["Al", 0.4615, 0.0208, 0.2744], ["N", 0.7214, 0.1295, 0.8721], ["O", 0.8709, 0.6629, 0.3787], ["O", 0.0405, 0.7733, 0.4617], ["N", 0.0528, 0.5247, 0.6349], ["N", 0.1417, 0.2909, 0.489], ["O", 0.7552, 0.8332, 0.2972], ["Al", 0.135, 0.2866, 0.416], ["Al", 0.0653, 0.3847, 0.523], ["O", 0.5036, 0.0261, 0.816], ["Al", 0.0783, 0.6289, 0.6942], ["O", 0.23, 0.9069, 0.628], ["O", 0.6783, 0.7624, 0.8496], ["Al", 0.669, 0.0288, 0.7962], ["N", 0.1522, 0.6309, 0.3112], ["O", 0.6633, 0.5223, 0.2966], ["N", 0.7866, 0.8371, 0.7039], ["Al", 0.0127, 0.5973, 0.4631], ["Al", 0.4838, 0.0368, 0.5054], ["Al", 0.5394, 0.2512, 0.437], ["O", 0.3541, 0.711, 0.5885], ["Al", 0.0317, 0.4661, 0.2794], ["O", 0.9031, 0.3754, 0.2261], ["O", 0.1963, 0.1582, 0.4221], ["O", 0.9076, 0.7509, 0.8059], ["O", 0.514, 0.695, 0.4798], ["Al", 0.602, 0.0723, 0.3905], ["O", 0.5325, 0.848, 0.7608], ["O", 0.98, 0.7324, 0.5688], ["N", 0.8839, 0.4692, 0.8384], ["N", 0.8439, 0.0292, 0.7898], ["Al", 0.9379, 0.796, 0.5142], ["O", 0.5125, 0.6445, 0.6616], ["Al", 0.129, 0.9507, 0.6727], ["Al", 0.8418, 0.017, 0.4197], ["Al", 0.1479, 0.1968, 0.2602], ["Al", 0.6, 0.7525, 0.7229], ["N", 0.4577, 0.0504, 0.4364], ["Al", 0.7557, 0.2673, 0.274], ["N", 0.9748, 0.1957, 0.685], ["O", 0.4157, 0.9386, 0.9168], ["Al", 0.0534, 0.5019, 0.815], ["Al", 0.2333, 0.4357, 0.8317], ["Al", 0.5406, 0.8585, 0.5933], ["N", 0.4074, 0.3256, 0.7063], ["Al", 0.8313, 0.7051, 0.6905], ["Al", 0.206, 0.5868, 0.375], ["N", 0.1654, 0.2955, 0.7799], ["O", 0.9012, 0.895, 0.4048], ["O", 0.4726, 0.9974, 0.3419], ["Al", 0.9957, 0.1219, 0.5262], ["Al", 0.9283, 0.309, 0.6363], ["Al", 0.996, 0.5858, 0.5782], ["O", 0.6565, 0.7924, 0.5782], ["Al", 0.2953, 0.4492, 0.3011], ["O", 0.7239, 0.5725, 0.6456], ["O", 0.8197, 0.4372, 0.5731], ["N", 0.0745, 0.0867, 0.3195], ["O", 0.5429, 0.9035, 0.2644], ["Al", 0.539, 0.4031, 0.7599], ["O", 0.5546, 0.9258, 0.5277], ["O", 0.9719, 0.7621, 0.2862], ["Al", 0.387, 0.1932, 0.6613], ["N", 0.1985, 0.1162, 0.6308], ["Al", 0.2073, 0.007, 0.5694], ["N", 0.1034, 0.3409, 0.2811], ["N", 0.3911, 0.4518, 0.8674], ["Al", 0.947, 0.9145, 0.2859], ["N", 0.5502, 0.9632, 0.646], ["N", 0.535, 0.4884, 0.5606], ["Al", 0.8493, 0.8839, 0.8314], ["Al", 0.009, 0.1677, 0.826], ["Al", 0.7045, 0.4025, 0.6266], ["Al", 0.238, 0.1115, 0.3606], ["O", 0.3177, 0.1719, 0.5339], ["Al", 0.9705, 0.1927, 0.325], ["O", 0.243, 0.876, 0.7812], ["N", 0.4252, 0.0735, 0.7038], ["Al", 0.505, 0.3183, 0.2921], ["Al", 0.3674, 0.9033, 0.6658], ["Al", 0.8437, 0.5862, 0.3158], ["Al", 0.8869, 0.3272, 0.421], ["Al", 0.467, 0.3224, 0.86], ["N", 0.3345, 0.7422, 0.4103], ["Al", 0.4933, 0.3073, 0.5502], ["O", 0.8314, 0.4947, 0.4679], ["O", 0.0408, 0.5007, 0.4127], ["N", 0.5168, 0.5728, 0.7584], ["Al", 0.611, 0.65, 0.3115], ["N", 0.7555, 0.7217, 0.4872], ["Al", 0.6163, 0.1195, 0.6854], ["H", 0.4744, 0.8039, 0.2613], ["H", 0.373, 0.3704, 0.2245], ["H", 0.9272, 0.3261, 0.2011], ["H", 0.9845, 0.0124, 0.1918], ["H", 0.0657, 0.0217, 0.8919], ["H", 0.7547, 0.0766, 0.8952], ["H", 0.3885, 0.4806, 0.9048], ["H", 0.3816, 0.8493, 0.9002]]}, "definitions": "The barrier for holes is the channel's valence edge less the insulator's, and that for electrons is the insulator's conduction edge less the channel's. By our own rule, the glass's valence edge passes over one filled level for every 20 anions, which in oxides usually puts it 0.2 to 0.7 eV under the highest, and with nitrogen can put it further. Its conduction edge passes over up to as many empty levels that are spread over fewer than ten atoms.", "run_times": ["r²SCAN and HSE06 on the channel in our DFT code, 2 runs (3 to 12 atoms): 8 to 30 s each on 16 vCPUs (AMD EPYC, Intel Xeon).", "melt, quench and vibrations of the glass with PET-MAD, 6 runs (132 atoms): 2,852 to 2,933 s each on 4 vCPUs (AMD EPYC).", "r²SCAN relaxation of the glass in our DFT code, 6 runs (132 atoms): 133 to 817 s each on 16 vCPUs (AMD EPYC, Intel Xeon).", "levels of the glass in our DFT code, once with HSE06 and twice with dielectric-dependent PBE0, 6 runs (132 atoms): 118 to 254 s each on 16 vCPUs (AMD EPYC, Intel Xeon).", "melt and quench of the film with PET-MAD, 16 runs (163 atoms): 1,127 to 2,850 s each on 4 vCPUs (AMD EPYC, Intel Xeon).", "relaxation of the sheet on the film with PET-MAD and D3, 16 runs (199 atoms): 356 to 459 s each on 4 vCPUs (Intel Xeon).", "r²SCAN+rVV10 relaxation of the stack in our DFT code, 16 runs (199 atoms): 49 to 370 s each on 16 vCPUs (AMD EPYC, Intel Xeon)."]}